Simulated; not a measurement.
{"formula": "Ti6GaSb", "space_group": "Amm2", "property": "electric field gradients and quadrupole couplings", "method": {"name": "r²SCAN", "program": "dft", "known_error": "In our tests on 74 crystals, none a known magnet or with a U, 83 quadrupole couplings lay typically 10% from the measured ones, but small ones can be far off, and in four salts with nearly degenerate d orbitals Fe's Mössbauer splittings were mostly 1.6 to 3 times too large."}, "notes": ["The gradients are for atoms at rest. Vzz is the tensor's principal value of largest size. A coupling is the size of eQVzz/h, for the isotope's tabulated quadrupole moment Q (Stone, IAEA, INDC(NDS)-0833, 2021). A site's number counts its element's sites in the structure's order.", "Spin–orbit coupling is left out, which can move the gradients at and beside Sb. In our tests it moved some heavy elements' by next to nothing, and Bi's in Bi₂Se₃ by over half.", "The gradients are those of the magnetic state, whose order, uneven filling of the orbitals or slight distortion can give a site a gradient or an asymmetry that the structure's symmetry forbids. Where it makes a site's atoms differ, the largest is given. An NQR line leaves out the hyperfine field of that order, which would split it.", "The remaining notes are on the crystal's structure and ground state.", "r²SCAN can give a metal moments that are too large, or that the real one lacks, and can choose the wrong order."], "caution": "Some of these results are doubtful; see the notes after them.", "structure": {"cell": {"a": 4.672, "b": 6.155, "c": 9.501}, "sites": [["Ti", "2a", 0, 0, 0], ["Ti", "2b", 0.5, 0, 0.261], ["Ti", "4d", 0, 0.2333, 0.7239], ["Ti", "4e", 0.5, 0.2231, 0.5359], ["Ga", "2a", 0, 0, 0.4593], ["Sb", "2b", 0.5, 0, 0.8017]], "relaxed_in": "r²SCAN", "starting_structure": "a calculated one from the Alexandria database"}, "values": {"sites": {"Ti1": {"Vzz_1e21_V_per_m2": 0.34, "asymmetry": 0.07, "isotope": "49Ti", "quadrupole_coupling_size_MHz": 2.01, "highest_NQR_line_MHz": 0.43}, "Ti2": {"Vzz_1e21_V_per_m2": 2.93, "asymmetry": 0.06, "isotope": "49Ti", "quadrupole_coupling_size_MHz": 17.5, "highest_NQR_line_MHz": 3.75}, "Ti3": {"Vzz_1e21_V_per_m2": 2.75, "asymmetry": 0.6, "isotope": "49Ti", "quadrupole_coupling_size_MHz": 16.4, "highest_NQR_line_MHz": 3.38}, "Ti4": {"Vzz_1e21_V_per_m2": 4.47, "asymmetry": 0.33, "isotope": "49Ti", "quadrupole_coupling_size_MHz": 26.7, "highest_NQR_line_MHz": 5.66}, "Ga": {"Vzz_1e21_V_per_m2": 1.44, "asymmetry": 0.74, "isotope": "69Ga", "quadrupole_coupling_size_MHz": 5.96, "highest_NQR_line_MHz": 3.24}, "Sb": {"Vzz_1e21_V_per_m2": 4.31, "asymmetry": 0.12, "Vzz_axis": "along b (towards a neighbouring Ti)", "isotope": "121Sb", "quadrupole_coupling_size_MHz": 56.5, "highest_NQR_line_MHz": 16.9}}}, "ground_state": {"method": "r²SCAN", "program": "dft", "energy_above_hull_meV_per_atom": 14, "magnetic_order": "antiferromagnetic"}, "notes_on_the_results": {"notes": ["By Löwdin's projections, Sb's p orbital along the axis of Vzz holds 1.28 electrons, and the two across it 1.30 each on average. These counts move charge from anions to cations, so they compare only between sites with like neighbours, and to about 0.03 electron. In our tests an imbalance of under 0.2 electron followed the gradient poorly.", "At Ti1, Ti2, Ti3, Ti4 and Ga, a coarser mesh of k-points may change the gradient by up to a quarter, or by 0.04 × 10²¹ V/m² where it is small."]}, "run_times": {"this_property": ["r²SCAN single point with electric field gradients, 2 runs (16 atoms, spin-polarised): 1.9 min (320 k-points) and 5.2 min (700 k-points) on 16 vCPUs (AMD EPYC).", "r²SCAN single point (16 atoms, 336 k-points, spin-polarised): 2.5 min on 16 vCPUs (AMD EPYC).", "Together these used 2.6 vCPU-hours."]}}